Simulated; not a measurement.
{"formula": "La3Pd4", "space_group": "R-3", "property": "Bader charges", "method": {"name": "r²SCAN, with Bader's analysis of the density", "program": "our DFT code", "known_error": "In our tests on over 100 crystals, our DFT code's and VASP's mean charges of an element differed by 0.01 e in the median, and by about 0.3 e at most, in perchlorates, where our DFT code's match a calculation with all the electrons."}, "notes": ["Sites are numbered by element in the order of the structure's list, and are given only where an element's atoms differ by 0.05 e or more.", "A Bader charge is not an oxidation state: in a salt it's usually smaller, and in an alloy it also counts how the atoms share the space.", "Our own script averages the atoms' charges, and gives any maximum of the density on a bond between two like atoms of a non-metal or metalloid to those atoms.", "Electrons between the atoms, as in an electride, count as an atom's unless the density has a maximum there."], "structure": {"cell": {"a": 14.001, "c": 5.817}, "sites": [["La", "18f", 0.042, 0.209, 0.2394], ["Pd", "3a", 0, 0, 0], ["Pd", "3b", 0, 0, 0.5], ["Pd", "18f", 0.0523, 0.4441, 0.3863]], "relaxed_in": "r²SCAN", "starting_structure": "a calculated one from the Materials Project"}, "values": {"mean_charges_e": {"La": 1.46, "Pd": -1.09}, "charges_of_unlike_sites_e": {"Pd1": -1.08, "Pd2": -0.99, "Pd3": -1.11}, "mean_basin_volumes_Å3": {"La": 21.8, "Pd": 24.8}}, "ground_state": {"method": "r²SCAN", "program": "our DFT code", "energy_above_hull_meV_per_atom": 8, "magnetic_order": "none"}, "run_times": {"this_property": ["Our DFT code, r²SCAN single point with Bader charges (14 atoms, 320 k-points): 22 s on 16 vCPUs (AMD EPYC)."]}}